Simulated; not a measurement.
{"formula": "KNa2YSi6O15", "space_group": "Imma", "property": "point defect", "of": {"defect": "Ba on K's site"}, "method": {"name": "HSE06 supercell at one k-point, with the atoms held where r²SCAN left them after a search in PBEsol, and corrected for its size", "program": "VASP 6.6.1, with our DFT code for the band gap and the permittivities, and pydefect 0.10.1 for the correction"}, "notes": ["Charges from +1 to −1 were calculated, in a supercell of 100 atoms whose images lie 10.1 Å apart. There, at one mean-value k-point, away from Γ, VASP relaxed eleven defect structures with PBEsol, and then, with r²SCAN, the best at each charge that the defect held. A relaxation stops, often at its first step in the second functional, once it is predicted to gain under 4 meV more in the first or 8 meV in the second, and that gain is counted. One that runs out of steps may have up to 50 meV left. The size correction (after Kumagai and Oba) uses a static permittivity of 5.8 to 7.6 by axis.", "Only the nearest neighbours are listed, so longer bonds may be left out.", "The remaining notes are on the crystal's structure and ground state.", "The gap in r²SCAN is typically 20 to 30% too narrow, by our tests."], "caution": "Some of these results are doubtful; see the notes after them.", "values": {"host_band_gap_eV": 6.71, "stable_charges": null, "transition_levels": [{"charges": "+1/0", "above_valence_band_eV": null, "below_conduction_band_eV": null}, {"charges": "0/-1", "above_valence_band_eV": null, "below_conduction_band_eV": null}]}, "structure": {"cell": {"a": 8.567, "b": 14.973, "c": 10.611}, "sites": [["K", "4e", 0, 0.25, 0.1803], ["Na", "8g", 0.25, 0.508, 0.25], ["Y", "4a", 0, 0, 0], ["Si", "8h", 0, 0.15, 0.7154], ["Si", "16j", 0.1722, 0.1456, 0.4686], ["O", "4e", 0, 0.25, 0.7749], ["O", "8h", 0, 0.0724, 0.8163], ["O", "8h", 0, 0.1202, 0.408], ["O", "8i", 0.2043, 0.25, 0.429], ["O", "16j", 0.1526, 0.1391, 0.6218], ["O", "16j", 0.1906, 0.0862, 0.0847]], "relaxed_in": "r²SCAN", "starting_structure": "a calculated one from the Materials Project"}, "ground_state": {"method": "r²SCAN", "program": "our DFT code", "energy_above_hull_meV_per_atom": 0, "magnetic_order": "none"}, "notes_on_the_results": {"notes": ["VASP then ran HSE06 on three of the defect's structures and on the perfect cell, with the atoms held. Those are the states that were stable in r²SCAN or might become so, and the hybrid hasn't tested any other charge. The valence-band top is the perfect cell's highest level, moved by r²SCAN's step from its k-point to the true top, and the gap of 6.7 eV is HSE06's by our DFT code.", "As the Fermi level rises through the gap, the defect's charge seems to go from +1 to 0, then −1. (+1/0) isn't settled: at a charge of 0, the study in r²SCAN, with self-interaction taken out, traps its electron, and the hybrid binds it less than that study does, and by under 0.6 eV if at all, on a structure from that study. Whatever that state's energy, the charges +1 and −1 cross 6.61 eV above the valence-band top and 0.10 eV below the conduction-band bottom, so the donor level is at least that deep. (0/−1) isn't settled: at a charge of 0, the study in r²SCAN, with self-interaction taken out, traps its electron, and the hybrid binds it less than that study does, and by under 0.6 eV if at all, on a structure from that study. The charge of −1 may not be stable at all, since the state at a charge of 0 may lie lower.", "Counting from the valence-band top, the study from r²SCAN's energies, in the same gap, has (+1/0) at 6.06 eV. That study's energy at a charge of 0 isn't plain r²SCAN's, whose self-interaction tends to spread a carrier. The trapped electron's energy is taken from its orbital, as calculated in the same structure without that carrier. Not all of that study's levels are settled.", "At a charge of +1, it has 10 O at 2.76 to 3.14 Å, where K had 10 O at 2.79 to 3.17 Å. At a charge of −1, it has 9 O at 2.82 to 3.12 Å, where K had 10 O at 2.79 to 3.17 Å (of which 1 O is now 4.44 Å away), and one O atom has moved 1.5 Å away from the defect's site.", "With self-interaction taken out, the study in r²SCAN traps an electron 0.65 eV from the conduction-band bottom, at a charge of 0. Methods can differ by half an eV or more on such a carrier, even on one structure.", "At a charge of −1 the extra electrons spread widely from each of the search's usual starting structures that settled in PBEsol, whose conduction band lies too low. So four distorted starting structures were relaxed again at a k-point where that band lies 0.82 eV higher. The lowest structure that kept those electrons localised was relaxed in r²SCAN at the usual k-point, and kept them there too.", "These further numbers aren't settled. A state at a charge of 0 isn't counted, since a carrier is bound less than in r²SCAN with its self-interaction taken out. If it is counted, then by HSE06's own states, at +1, 0 and −1, (+1/0) lies 0.26 eV inside the conduction band.", "No starting structure put a second electron into the first one's distortion, so a state with two may lie lower than any here, which would deepen its level or add one.", "HSE06 often makes so wide a gap too narrow, by a few tenths of an eV or, in the widest, by over 2 eV, so levels may lie further from one edge or both than is given, and one just inside the true gap may be missed."], "on_the_method": {"known_error": "Twenty donors' levels were 0.13 eV from measured ones on average, but the eight deeper than 0.1 eV were 0.3 off and the worst 1.2."}}, "run_times": {"this_property": ["Our DFT code, r²SCAN single point (50 atoms, 16 k-points): 23 s on 4 vCPUs (AMD EPYC).", "Our DFT code, HSE06 single point with band energies (50 atoms, 16 k-points, bands at 2 k-points): 3.1 min on 32 vCPUs (AMD EPYC).", "Our DFT code, r²SCAN single point with band energies (50 atoms, 36 k-points, bands at 4 k-points): 26 s on 16 vCPUs (AMD EPYC).", "Our DFT code, r²SCAN DFPT Γ-point phonons, permittivity and Born charges with their ground state (50 atoms, 16 k-points, further k-points of its own for the field's response): 2.2 min on 16 vCPUs (AMD EPYC).", "pydefect, finite-size charge corrections, 20 runs: 2 to 4 s each on 4 vCPUs, summing to 57 s.", "Its runs, timed or not, include those on the perfect crystal, and the semilocal search for the defect's structures."]}}